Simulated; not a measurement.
{"formula": "La2Ni3Al9", "space_group": "C2/c", "property": "orbital make-up of the electronic states", "method": {"name": "r²SCAN, with Löwdin's projections of the states", "program": "our DFT code", "known_error": "In our tests on 61 crystals, our DFT code and VASP agreed within 0.05 eV on a centre and 1 point on a share nine times in ten, but another choice of orbitals often changes a share by 10 to 60% of itself, and typically moves a centre by 0.1 eV, or by 0.3 for an early metal's d and 0.7 for a metal's p."}, "notes": ["Our DFT code projects the states on free atoms' orbitals, made orthogonal by Löwdin's method, and our own script averages over energy, so counts and shares are approximate.", "A shell's centre is the mean energy of the middle 80% of its filled states, over all its element's atoms, and its marks are the means around their 10% and 90% points. Its count includes its share of the bonds, so a formally empty shell has one too.", "Energies are from the Fermi level, and states are counted down to −12 eV, or −17 for La 5d and Al 3p. A shell may have gaps between its marks, so its centre is a mean and needn't be a level. Weight in a distant band can pull a mark far out, and the centre too.", "Densities of states are of both spins, and are converged to about 5%, except beside narrow peaks and in dips. Those at the Fermi level are averaged over about 0.1 eV, so beside a steep edge they take in its tail.", "The rest of the states lies in shells that aren't named, such as most elements' outer s, or in no orbital, as between the atoms. Most metals' empty p shells aren't projected on, so their neighbours' counts and shares take in part of that weight.", "The d shell of La is wide enough to take in part of the neighbours' states, so its weight in the filled states and at the Fermi level can be too high.", "The f shell of La is empty in the free atom, so its count is mixed in from other states, and its weight in the filled states and at the Fermi level depends much on the projection."], "values": {"filled_shells": {"La 5d": {"electrons_per_atom": 2.8, "centre_eV": -2.87, "lower_mark_eV": -6.3, "upper_mark_eV": -0.8}, "La 4f": {"electrons_per_atom": 0.2, "centre_eV": -2.27, "lower_mark_eV": -4.8, "upper_mark_eV": -0.6}, "Ni 3d": {"electrons_per_atom": 8.9, "centre_eV": -2.65, "lower_mark_eV": -3.8, "upper_mark_eV": -1.7}, "Al 3p": {"electrons_per_atom": 2.1, "centre_eV": -3.84, "lower_mark_eV": -8.0, "upper_mark_eV": -1.3}}, "states_at_the_fermi_level_per_eV_per_atom": 0.41, "mean_states_per_eV_per_atom_in_ranges_from_the_fermi_level": {"−1.5 to 0 eV": 0.29, "−0.3 to 0 eV": 0.24, "0 to 0.3 eV": 0.51, "0 to 1.5 eV": 0.55}, "shares_at_the_fermi_level_percent": {"La 5d": 31, "Al 3p": 29, "Ni 3d": 26, "La 4f": 3, "the rest": 11}, "states_at_the_fermi_level_per_eV_per_atom_of_its_element": {"La 5d": 0.89, "La 4f": 0.076, "Ni 3d": 0.49, "Al 3p": 0.18}}, "structure": {"cell": {"a": 13.131, "b": 7.52, "c": 10.475, "beta": 114.64}, "sites": [["La", "8f", 0.1694, 0.0846, 0.2505], ["Ni", "4c", 0.25, 0.25, 0], ["Ni", "8f", 0.0844, 0.2458, 0.5008], ["Al", "4e", 0, 0.3736, 0.25], ["Al", "8f", 0.061, 0.0861, 0.9322], ["Al", "8f", 0.096, 0.4157, 0.04], ["Al", "8f", 0.1021, 0.317, 0.7467], ["Al", "8f", 0.2247, 0.4198, 0.4334]], "relaxed_in": "r²SCAN", "starting_structure": "a calculated one from the Alexandria database"}, "ground_state": {"method": "r²SCAN", "program": "our DFT code", "energy_above_hull_meV_per_atom": 90, "magnetic_order": "none"}, "notes_on_the_results": {"notes": ["Within 1.5 eV of the Fermi level the density of states, per eV and atom and averaged over about 0.1 eV, is highest (0.61) at the upper end of that range. Within 1.5 eV of the Fermi level it is lowest (0.068) at −0.50 eV."]}, "run_times": {"this_property": ["Our DFT code, r²SCAN single point with density of states (28 atoms, 6×6×6 k-mesh, 11×11×11 k-mesh for the density of states): 5.7 min on 16 vCPUs (Intel Xeon)."]}}